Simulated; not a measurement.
{"material": "amorphous C₅₃H₄₀Si₇ at 1.927 g/cm³", "nominal_atomic_percent": {"C": 53.0, "H": 40.0, "Si": 7.0}, "how_its_cells_were_made": "Learned potentials (NEPs) cooled 6 melts of about 140 atoms (starting temperature 3900 to 4000 K) at 8.7 to 35 K/ps, at the stated density. Of several coolings of each, the amorphous one of lowest energy was annealed by the learned potential PET-MAD. The amorphous ones were 6 from NEP89. VASP, in r²SCAN+rVV10 without spin, then relaxed each glass's atoms at 0 K. Springs hindered gas molecules from forming while it was hot. The density is an input. So fast a quench leaves far more dangling bonds than a real film has, and the composition may really crystallise or unmix.", "remarks": ["Some of these results are doubtful; see the notes after them."], "cell": "Number 6 of 6. One cell's values scatter about the glass's.", "atoms_in_the_cell": {"C": 74, "H": 56, "Si": 10}, "structure": {"method": "A learned potential's quench, last relaxed in r²SCAN+rVV10 by our DFT code.", "cubic_cell_side_angstrom": 10.185, "positions_angstrom": {"C": [[9.8, 9.26, 2.92], [0.96, 5.5, 4.71], [3.96, 3.19, 5.6], [7.37, 3.74, 7.11], [1.55, 1.57, 3.01], [1.97, 1.9, 8.03], [9.68, 7.21, 5.5], [8.75, 2.03, 5.31], [3.98, 9.84, 2.63], [2.55, 8.86, 4.5], [4.96, 0.52, 10.07], [5.79, 3.1, 8.88], [7.52, 8.51, 7.66], [5.62, 0.76, 5.35], [8.07, 9.52, 8.44], [3.05, 3.02, 8.4], [5.46, 8.59, 8.83], [8.23, 2.39, 8.92], [7.52, 5.5, 5.02], [3.31, 7.46, 2.7], [7.67, 1.39, 9.93], [1.72, 4.91, 0.17], [9.26, 10.01, 4.09], [8.53, 6.11, 9.77], [6.1, 7.63, 5.14], [5.58, 7.42, 6.53], [4.89, 3.41, 6.54], [0.68, 2.06, 8.92], [6.19, 8.09, 7.71], [4.24, 7.99, 9.29], [7.17, 3.06, 8.29], [8.82, 4.81, 5.46], [9.55, 1.11, 4.41], [3.15, 5.01, 2.91], [3.35, 6.61, 7.41], [9.73, 6.85, 9.15], [6.37, 4.84, 5.2], [9.12, 3.46, 4.68], [3.32, 7.17, 8.65], [1.74, 7.81, 4.92], [1.84, 6.56, 4.35], [4.6, 6.0, 1.26], [0.67, 7.99, 5.96], [8.64, 4.23, 6.85], [0.11, 8.03, 9.93], [0.65, 1.82, 4.19], [2.15, 0.58, 10.01], [9.29, 5.92, 2.02], [2.44, 3.93, 3.4], [2.78, 6.34, 3.33], [5.12, 4.44, 8.79], [3.86, 8.25, 0.46], [8.22, 6.39, 1.05], [2.6, 9.99, 5.44], [9.95, 5.79, 5.31], [9.72, 3.78, 7.6], [1.28, 4.2, 4.2], [5.12, 0.59, 6.75], [5.98, 9.73, 9.54], [4.53, 3.35, 7.96], [8.29, 9.27, 4.94], [7.41, 6.94, 4.61], [8.56, 7.78, 5.02], [4.27, 4.91, 2.01], [2.32, 0.47, 8.5], [4.35, 6.79, 6.47], [7.28, 0.04, 9.34], [1.07, 1.44, 10.15], [0.35, 3.24, 4.35], [9.62, 2.72, 8.55], [3.91, 7.26, 1.41], [6.3, 3.67, 6.08], [2.76, 2.53, 3.0], [3.26, 8.73, 3.3]], "H": [[0.39, 9.04, 6.09], [8.2, 3.37, 1.2], [0.7, 7.72, 0.61], [2.33, 5.27, 9.54], [4.5, 4.74, 9.62], [4.3, 1.25, 6.97], [1.55, 9.98, 8.11], [0.77, 8.63, 9.3], [4.1, 6.38, 5.51], [5.44, 5.99, 0.58], [1.21, 1.6, 5.11], [3.09, 9.64, 6.34], [5.31, 7.27, 4.47], [3.09, 3.0, 9.49], [0.53, 4.14, 7.33], [9.51, 8.7, 0.11], [0.26, 8.42, 3.2], [9.11, 1.97, 6.34], [0.15, 9.86, 2.19], [2.43, 7.0, 9.24], [5.91, 0.8, 7.47], [7.3, 7.04, 3.51], [0.8, 4.49, 9.97], [8.92, 5.91, 3.04], [8.95, 8.81, 2.4], [2.54, 3.95, 8.15], [2.5, 6.01, 7.1], [10.18, 6.55, 2.02], [3.27, 0.09, 8.16], [1.01, 7.63, 6.94], [4.45, 0.87, 9.17], [8.38, 9.7, 5.94], [5.44, 5.23, 4.83], [8.15, 8.02, 6.94], [3.15, 2.52, 1.98], [9.6, 4.91, 1.78], [3.9, 0.54, 3.24], [1.87, 0.53, 2.98], [4.78, 9.76, 6.93], [8.6, 3.51, 3.7], [7.63, 6.35, 9.19], [2.27, 4.15, 0.69], [0.35, 6.15, 8.95], [9.43, 7.2, 8.17], [1.51, 5.73, 0.85], [6.74, 4.18, 2.53], [0.57, 3.51, 1.63], [7.98, 7.45, 1.2], [5.67, 5.24, 8.3], [1.72, 1.94, 6.96], [9.1, 9.82, 8.27], [7.3, 5.86, 1.3], [8.68, 5.03, 9.66], [1.61, 0.1, 5.75], [3.14, 0.67, 5.09], [2.92, 3.14, 5.9]], "Si": [[5.9, 2.07, 0.24], [8.44, 1.9, 1.36], [5.48, 3.47, 2.23], [4.43, 2.31, 4.09], [3.52, 10.03, 0.83], [0.49, 2.05, 1.56], [6.41, 9.43, 4.56], [6.91, 2.02, 5.06], [6.88, 1.27, 2.85], [5.93, 9.41, 2.29]]}}, "density": {"method": "It's an input.", "g_per_cm3": 1.93}, "pressure": {"method": "The static pressure at that density, in r²SCAN+rVV10 by our DFT code.", "known_error": "It was within 1.5 GPa of VASP's in 19 films. It depends on the quench, and isn't a prediction of a deposited film's stress.", "gpa": 5.5}, "thermal_conductivity": {"method": "Calculated by the harmonic theory of Allen and Feldman, in r²SCAN+rVV10 without spin, by our plane-wave PAW DFT code. That relaxed the cell's atoms again at its volume, to 0.003 eV/Å, and found its force constants by perturbation theory, at 500 eV and the k-point (¼, ¼, ¼). They were interpolated to 4×4×4 wavevectors. The long-ranged forces of the Born charges are left out in this cell, where the filled and empty levels at that k-point, which may be a defect's, lie within 0.5 eV, and the levels there are smeared by 0.05 eV. A mode's diffusivity sums its couplings to the others by the heat flux, and we gave that sum's delta function a Gaussian's standard deviation of 2.3 meV, which is four spacings of the lower half of the modes. The modes have Bose–Einstein statistics, and the structure is frozen at every temperature. Anharmonicity, the long free paths of sound waves, any electrons' heat and a film's interfaces are left out.", "known_error": "It failed its check, and can read far too low. For 17 films of silicon nitride, silicon and carbon at room temperature, it gave a median 0.7 of the measured value, and 0.4 to 1.0 for eight in ten. It told them apart no better than one constant does. Hydrogenated silicon came out at a third of the measured value, and a bulk diamond-like carbon at under a tenth. Three carbon films read 0.8 to 1.5 at room temperature, and 0.4 to 0.9 at 100 K.", "at_300_k_w_per_m_k": 0.886, "along_x_y_and_z_at_300_k_w_per_m_k": [0.949, 0.948, 0.76], "by_temperature_w_per_m_k": {"100 K": 0.363, "150 K": 0.544, "200 K": 0.686, "250 K": 0.798, "300 K": 0.886, "400 K": 1.01, "500 K": 1.09, "600 K": 1.14}}, "notes_on_the_results": {"remarks": ["The cells together hold free molecules, which a real film might lose: 2 C2H6, 2 CH4."]}, "run_times": ["r²SCAN+rVV10 relaxation, perturbation theory and Allen–Feldman sums in our DFT code (140 atoms): 638 s on 16 vCPUs (AMD EPYC)."]}